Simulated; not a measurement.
{"formula": "IrPdSb4", "space_group": "P2_1/c", "property": "plasma frequency and Fermi velocity", "method": {"name": "r²SCAN", "program": "The DFT code and BoltzTraP2 26.3.1", "known_error": "In our tests on 28 metals, its plasma frequencies missed the measured ones by 13% in the median and were mostly too high, most of all in the magnets Fe and FeSn, at 1.7 and 2.6 times the measured."}, "notes": ["BoltzTraP2 interpolated the bands from 4138 irreducible k-points. The sums over the Fermi surface are at 300 K, without spin–orbit coupling. The plasma frequency is Drude's, unscreened. All electrons are taken to have one mean free path λ, which isn't calculated. Correlations that make electrons heavier are left out."], "values": {"plasma_frequency_eV": 3.01, "rms_fermi_velocity_1e5_m_per_s": 3.93, "resistivity_times_mean_free_path_1e-16_ohm_m2": 23.9, "lowest_plasma_frequency_eV": 2.71, "highest_plasma_frequency_eV": 3.31, "resistivity_times_mean_free_path_along_best_axis_1e-16_ohm_m2": 21.6, "resistivity_times_mean_free_path_along_worst_axis_1e-16_ohm_m2": 27.2}, "structure": {"cell": {"a": 6.465, "b": 6.51, "c": 6.498, "beta": 91.98}, "sites": [["Ir", "2a", 0, 0, 0], ["Pd", "2d", 0.5, 0, 0.5], ["Sb", "4e", 0.1165, 0.1284, 0.6338], ["Sb", "4e", 0.3708, 0.6282, 0.6164]], "relaxed_in": "r²SCAN", "starting_structure": "a calculated one from the Alexandria database"}, "ground_state": {"method": "r²SCAN", "program": "dft", "energy_above_hull_meV_per_atom": 69, "magnetic_order": "none"}, "notes_on_the_results": {"notes": ["The plasma frequency is 3.31 eV along b, 2.99 at 8° from [101] and 2.71 at 8° from [10−1], with a root mean square of 3.01. On their own k-mesh, these sums have 0.51 states per eV and atom at the Fermi level.", "The resistivity times λ is 21.6 × 10⁻¹⁶ Ω m² along b, 23.6 at 20° from the normal to the ab plane and 27.2 at 20° from a, with a harmonic mean of 23.9."]}, "run_times": {"this_property": ["r²SCAN single point with band energies, 13 runs (12 atoms, 168 k-points): from 16 s (bands at 78 k-points) to 1.8 min (bands at 1,035 k-points) on 16 vCPUs (Intel Xeon), summing to 10 min.", "BoltzTraP2, band interpolation and Boltzmann transport, 4 runs (12 atoms): from 3 s (5 bands, 208 irreducible k-points) to 10 s (6 bands, 1,516 irreducible k-points) on 4 vCPUs (AMD EPYC), summing to 22 s.", "BoltzTraP2, band interpolation and Boltzmann transport (12 atoms, 6 bands, 4,138 irreducible k-points): 35 s on 32 vCPUs (Intel Xeon).", "Together these used 3.1 vCPU-hours."]}}